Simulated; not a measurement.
{"formula": "Fe2B", "space_group": "I4/mcm", "property": "dilute substitutional solute", "of": {"solute": "Ga"}, "method": {"name": "r²SCAN supercell, relaxed in a fixed cell and corrected for its strain", "program": "dft", "known_error": "In pure non-magnetic metals, plain r²SCAN missed 22 measured heats of solution by 0.13 eV on average and up to 0.5, 32 changes of volume by 0.6 Å³ and up to 3.8, with transition metals' the worst, and 18 bindings with a vacancy by 0.07 eV and up to 0.2, and all three heats at saturation were 0.3 to 0.7 eV too high; no compound was checked; no magnet was checked in this functional."}, "notes": ["One atom of Ga took the place of one of Fe or B in a ferromagnetic supercell of 96 atoms that repeats every 10.2 Å, and the atoms were relaxed in the fixed cell. Each of two unlike sites was calculated.", "No site between the atoms was calculated. Each relaxation kept its starting symmetry, so a lower form with less would have been missed. Zero-point motion and the entropy of vibrations are left out.", "The remaining notes are on the crystal's structure and ground state.", "r²SCAN can give a metal moments that are too large, or that the real one lacks, and can choose the wrong order."], "caution": "The crystal's structure or ground state is in some doubt; see the notes after the results.", "structure": {"cell": {"a": 5.09, "c": 4.238}, "sites": [["Fe", "8h", 0.1675, 0.6675, 0], ["B", "4a", 0, 0, 0.25]], "relaxed_in": "r²SCAN", "starting_structure": "a measured one from the Crystallography Open Database"}, "values": {"replaces": "Fe", "heat_of_solution_from_its_element_eV": 0.8, "chemical_potential_of_the_replaced_atom_for_that_heat_from_its_element_eV": -0.19, "heat_of_solution_at_saturation_eV": 0.87, "change_of_volume_Å3_per_solute_atom": 1.9}, "ground_state": {"method": "r²SCAN", "program": "dft", "energy_above_hull_meV_per_atom": 0, "magnetic_order": "ferromagnetic"}, "notes_on_the_results": {"notes": ["Its heat of solution on Fe is 0.80 eV, counted from α-Ga (space group Cmce). That is for the growth of the host that favours the solute most, with a chemical potential, counted from the element at 0 K, of −0.19 eV for Fe, in equilibrium with solid Fe₃B₂ from OQMD. It would be 1.48 eV on B, in the growth that favours each. At saturation the heat on Fe is 0.87 eV, with chemical potentials, counted from the elements at 0 K, of −0.07 eV for Ga and −0.19 eV for Fe, in equilibrium with solid Fe₃B₂ from OQMD and solid FeGa₃ from the Materials Project. The higher that is, the less dissolves.", "Relaxing moves the nearest atoms: 4 B by 0.16 Å outwards on average; 3 Fe by 0.01 Å outwards on average. By the cell's stress and the host's bulk modulus, each atom of Ga would swell the crystal by 1.9 Å³, or 20% of a mean atom's volume. The Ga has next to no moment. It changes the crystal's net moment by −3.58 μB.", "The remaining notes are on the crystal's structure and ground state.", "Learned potentials relaxed some other structures of this formula and put them higher, and DFT didn't calculate them, so one may still be lower."]}, "run_times": {"this_property": ["Choice of a supercell: 2 s on 16 vCPUs (Intel Xeon).", "r²SCAN single point, 5 runs (spin-polarised): from 48 s (6 atoms, 3,200 k-points) to 10 min (96 atoms, 200 k-points) on 16 vCPUs, summing to 20 min.", "r²SCAN relaxation in a fixed cell, 4 runs (96 atoms, 16 k-points, spin-polarised): from 83 s (4 steps) to 2.2 min (5 steps) on 16 vCPUs (AMD EPYC), summing to 7.2 min.", "Together these used 7.2 vCPU-hours.", "Its runs, timed or not, include those on the perfect crystal, but not any shared ones behind its elements' energies and its competing phases."]}}